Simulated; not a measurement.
{"material": "amorphous SiO₂/largely crystalline HfO₂ with an oxide layer of 75% Zr and 25% Al", "family": "dipole layers between amorphous silica and largely crystalline hafnia", "design": {"dopant": "Zr", "codopant": "Al", "share": 25}, "added_cations_1e14_per_cm2": {"Al": 1.81, "Zr": 5.44}, "method": "Learned potentials made this structure. NEP89 quenched the two films, and PET-MAD relaxed them, and then, with every mass set to 25 u, melted the middle of the stack at 5000 K, held it at 3200 K for 4.5 ps, cooled it to 1400 K in 9 ps and then to 100 K, and relaxed it. r²SCAN at 500 eV (PAW, Γ point, dipole correction) then relaxed it for up to 12 steps, towards 0.12 eV/Å. Atoms tagged 0 stayed where the potentials put them, and those tagged 2 moved as one body. The undoped stacks' and crystalline oxides' values were calculated beforehand in the DFT code, with the same PAW files. A threshold shift is the vacuum step of a blank, which is the same stack with a layer of HfO₂, less this stack's.", "check_against_measurements": "This method missed its check: for six elements, differences between mean shifts were 0.32 V off, where 0.25 was allowed and predicting no change gives 0.44. That supports a large change's direction, and not its size. The other quantities are unchecked. Measured with Al alone, in other stacks: +40 mV for each 10¹⁴/cm² (Suarez-Segovia et al., IEEE Electron Device Letters), and +0.12 V for 0.56 nm of its oxide (Zheng et al., IEEE Transactions on Electron Devices, 2022). No measured shift was compared for Zr.", "limits": "There is no silicon channel, gate metal or fixed charge, and the layer was put at the interface by hand. The potentials have no explicit long-range electrostatics. PET-MAD's energies favour large dipoles more than r²SCAN's do, so it probably exaggerates differences between layers. The slab's free faces can set its gap. The melt's height is fixed by an assumed volume for each oxide, which the added thickness mostly repeats.", "note": "This is one small glass. Its step scatters from glass to glass by 0.6 to 1.2 V, depending on the layer, so only the mean of many is a prediction. A state's shares are as the DFT code divides it among the atoms, and another division would give other shares.", "zero_of_the_shifts": "The blank only adds HfO₂ to HfO₂, which should shift nothing, yet its vacuum step lies 0.26 ± 0.05 V from that of the stack with no layer, for an unknown cause. So the zero of these shifts is unsure by about that much, and those from the blank were mostly more negative than the measured ones. This layer's mean shift is negative from the blank and positive from the stack with no layer, so the calculation doesn't show which way it moves a threshold.", "threshold_shift_of_all_cells_V": {"mean": -0.049, "standard_error": 0.066, "cells": 128, "mean_from_the_stack_with_no_layer": 0.216}, "r2SCAN": {"vacuum_step_hafnia_less_silica_eV": -1.177, "slab_gap_eV": 3.757, "highest_filled_state_shares": {"O": 0.96, "Si": 0.0, "Hf": 0.04, "Zr": 0.0, "Al": 0.0}, "lowest_empty_state_shares": {"O": 0.34, "Si": 0.02, "Hf": 0.11, "Zr": 0.54, "Al": 0.0}, "threshold_shift_V": -0.664, "largest_force_left_eV_per_angstrom": 0.1, "dopants": {"Al": {"effective_coordination_number": 3.81, "oxygen_bond_angstrom": 1.782, "share_of_its_oxygens_on_Si": 0.57, "share_of_its_oxygens_on_Hf": 0.29}, "Zr": {"effective_coordination_number": 5.3, "oxygen_bond_angstrom": 2.081, "share_of_its_oxygens_on_Si": 0.33, "share_of_its_oxygens_on_Hf": 0.67}}, "Si_O_Si_bridges": 41, "oxygens_on_one_Si": 14, "O_O_bonds": 0}, "structure_from_the_learned_potentials": {"cell_angstrom": [10.5, 10.5, 29.0], "elements": "O Si O Si O O Si Si O Si O Si O O O O Si O O O O Si Si O O O Si O O O O O Si O O O O Si O O O O Si O O Si Si Si O O O Si O O Si O O O O O O Si Si O O O O O Si Si Si Si O Hf O O Hf O O O Hf Hf O O O Hf O Hf O Hf O O Hf O O O O Hf O O O O O Hf Hf O O Hf Hf O O Hf Hf O Hf O O Hf O O O O O O O O Hf O Hf O Hf O O O O O O Hf O O O Hf Hf Hf O O O Zr O O O O Zr O Zr O Al O O O Al O O Zr Zr Zr O", "tags": "00111000011111000101011110011001010101110110101111110011011000000000001111222222211212111121222212111111212122222222212111122221112212121111211111111111111111111111111", "positions_angstrom": [[10.264, 2.8, 5.459], [2.263, 7.018, 7.003], [5.444, 5.14, 12.353], [7.979, 2.16, 10.845], [3.762, 6.521, 10.839], [3.798, 2.827, 8.248], [10.419, 5.594, 7.498], [8.931, 3.667, 5.967], [3.517, 6.931, 6.0], [3.478, 8.068, 13.818], [4.386, 1.145, 10.139], [3.665, 2.574, 9.813], [1.799, 3.827, 14.433], [5.929, 9.719, 11.057], [2.628, 7.058, 8.583], [5.298, 7.05, 7.824], [6.586, 6.3, 8.416], [8.333, 1.244, 12.103], [7.691, 7.498, 8.481], [9.08, 6.497, 10.653], [1.378, 5.684, 6.82], [1.52, 1.75, 11.628], [6.122, 9.441, 12.654], [9.273, 2.429, 9.949], [0.933, 0.309, 11.107], [4.754, 1.205, 6.306], [3.985, 2.627, 6.644], [6.941, 1.395, 9.888], [2.806, 1.915, 12.716], [5.816, 10.239, 8.277], [1.142, 0.468, 6.089], [0.386, 8.677, 15.448], [9.658, 3.0, 8.529], [4.216, 3.443, 14.742], [2.437, 2.69, 6.095], [2.138, 2.463, 10.306], [10.167, 6.987, 8.275], [10.335, 6.31, 11.734], [4.326, 3.886, 10.47], [7.464, 8.568, 13.086], [7.506, 3.908, 5.181], [1.963, 8.572, 10.54], [5.749, 0.319, 9.823], [3.308, 9.922, 7.399], [9.492, 2.793, 14.766], [5.055, 7.336, 6.236], [0.784, 9.583, 10.045], [9.117, 7.52, 9.382], [6.136, 5.769, 9.884], [7.71, 5.61, 13.202], [9.753, 8.922, 9.971], [4.881, 5.351, 10.829], [1.452, 8.335, 6.495], [1.031, 9.946, 8.495], [2.368, 7.05, 10.178], [3.619, 8.541, 15.403], [5.306, 8.948, 6.013], [1.176, 6.149, 10.792], [6.625, 5.24, 15.609], [5.923, 6.235, 5.371], [10.247, 4.506, 8.681], [1.723, 9.815, 7.074], [6.281, 4.722, 5.942], [6.855, 5.044, 7.432], [4.933, 3.802, 6.014], [8.547, 2.899, 7.35], [9.44, 5.187, 6.277], [0.447, 2.175, 7.944], [0.943, 2.064, 6.374], [4.836, 10.209, 6.971], [2.946, 2.611, 14.174], [6.86, 4.364, 12.667], [9.65, 2.864, 18.054], [6.899, 6.182, 17.512], [0.491, 6.336, 23.756], [0.486, 8.778, 23.817], [9.24, 2.39, 23.394], [2.237, 6.385, 21.797], [3.986, 6.335, 23.754], [2.238, 1.138, 21.813], [2.237, 7.631, 23.386], [5.674, 8.658, 19.902], [9.084, 0.1, 14.711], [9.237, 9.11, 22.004], [2.891, 9.828, 17.334], [5.74, 2.39, 23.395], [4.227, 2.3, 19.929], [2.46, 5.527, 18.612], [2.031, 1.012, 19.07], [2.858, 1.61, 17.327], [5.734, 6.389, 21.796], [8.282, 7.734, 18.255], [0.49, 4.973, 22.279], [2.238, 3.856, 21.997], [7.488, 8.778, 23.819], [0.488, 3.535, 23.813], [7.374, 9.708, 20.103], [9.238, 7.634, 23.387], [8.533, 7.411, 15.281], [7.278, 1.839, 16.101], [4.871, 1.804, 17.075], [7.579, 4.685, 20.02], [2.865, 7.553, 18.779], [9.487, 4.477, 19.114], [3.988, 10.225, 22.295], [5.838, 4.368, 17.817], [9.24, 6.386, 21.8], [6.567, 0.771, 17.792], [7.489, 10.226, 22.297], [5.739, 3.861, 22.0], [7.489, 1.093, 23.772], [2.238, 2.388, 23.395], [0.488, 10.225, 22.296], [9.242, 3.856, 21.995], [7.491, 4.972, 22.276], [0.491, 1.091, 23.772], [3.986, 8.776, 23.815], [9.17, 9.319, 19.097], [3.989, 1.09, 23.77], [2.854, 1.333, 15.195], [0.912, 0.926, 16.538], [6.825, 2.031, 19.178], [5.519, 9.539, 18.047], [5.739, 9.114, 22.007], [7.492, 3.535, 23.81], [5.738, 1.142, 21.813], [5.737, 7.632, 23.386], [3.751, 4.786, 20.054], [4.218, 7.996, 17.238], [0.324, 9.901, 20.212], [3.988, 4.972, 22.278], [2.237, 9.111, 22.004], [8.594, 0.166, 17.724], [9.239, 1.137, 21.814], [0.735, 4.134, 20.165], [7.486, 6.338, 23.75], [0.353, 2.462, 12.412], [2.015, 9.418, 19.242], [0.36, 8.597, 18.11], [3.949, 9.607, 20.199], [3.987, 3.533, 23.811], [7.789, 1.419, 13.957], [2.356, 2.718, 20.139], [5.738, 3.586, 19.687], [8.753, 5.394, 17.426], [10.341, 7.708, 12.591], [5.921, 7.492, 16.205], [5.851, 3.411, 15.882], [2.42, 9.237, 13.464], [0.486, 5.908, 18.479], [2.424, 3.428, 18.058], [0.724, 5.972, 15.704], [10.114, 7.011, 16.907], [6.157, 0.252, 13.582], [6.787, 6.909, 14.359], [10.274, 5.092, 12.754], [2.316, 5.549, 15.175], [3.068, 6.522, 13.901], [7.399, 3.589, 11.36], [5.484, 7.022, 18.762], [0.099, 3.652, 13.635], [3.254, 5.946, 16.743], [5.029, 8.254, 13.21], [9.442, 8.693, 14.011], [9.593, 1.666, 16.511], [1.956, 9.87, 15.388], [6.724, 3.218, 13.84]]}, "structure_after_r2SCAN": {"cell_angstrom": [10.5, 10.5, 29.0], "elements": "O Si O Si O O Si Si O Si O Si O O O O Si O O O O Si Si O O O Si O O O O O Si O O O O Si O O O O Si O O Si Si Si O O O Si O O Si O O O O O O Si Si O O O O O Si Si Si Si O Hf O O Hf O O O Hf Hf O O O Hf O Hf O Hf O O Hf O O O O Hf O O O O O Hf Hf O O Hf Hf O O Hf Hf O Hf O O Hf O O O O O O O O Hf O Hf O Hf O O O O O O Hf O O O Hf Hf Hf O O O Zr O O O O Zr O Zr O Al O O O Al O O Zr Zr Zr O", "tags": "00111000011111000101011110011001010101110110101111110011011000000000001111222222211212111121222212111111212122222222212111122221112212121111211111111111111111111111111", "positions_angstrom": [[10.264, 2.8, 5.459], [2.263, 7.018, 7.003], [5.462, 5.21, 12.355], [7.917, 2.153, 10.799], [3.724, 6.498, 10.833], [3.798, 2.827, 8.248], [10.419, 5.594, 7.498], [8.931, 3.667, 5.967], [3.517, 6.931, 6.0], [3.248, 7.998, 13.655], [4.296, 1.133, 10.124], [3.614, 2.584, 9.81], [1.629, 3.742, 14.364], [5.817, 9.68, 10.968], [2.628, 7.058, 8.583], [5.298, 7.05, 7.824], [6.586, 6.3, 8.416], [8.217, 1.198, 12.04], [7.691, 7.498, 8.481], [9.035, 6.448, 10.598], [1.378, 5.684, 6.82], [1.449, 1.751, 11.548], [5.938, 9.341, 12.554], [9.231, 2.397, 9.923], [0.908, 0.301, 11.043], [4.754, 1.205, 6.306], [3.985, 2.627, 6.644], [6.834, 1.439, 9.861], [2.748, 1.908, 12.601], [5.816, 10.239, 8.277], [1.142, 0.468, 6.089], [0.184, 8.574, 15.323], [9.658, 3.0, 8.529], [4.053, 3.392, 14.634], [2.437, 2.69, 6.095], [2.063, 2.511, 10.246], [10.167, 6.987, 8.275], [10.278, 6.244, 11.682], [4.307, 3.866, 10.517], [7.264, 8.44, 12.945], [7.506, 3.908, 5.181], [1.926, 8.541, 10.538], [5.671, 0.333, 9.798], [3.308, 9.922, 7.399], [9.298, 2.699, 14.663], [5.055, 7.336, 6.236], [0.761, 9.556, 10.028], [9.105, 7.51, 9.369], [6.105, 5.756, 9.871], [7.722, 5.49, 13.257], [9.732, 8.906, 9.962], [4.858, 5.348, 10.826], [1.452, 8.335, 6.495], [1.031, 9.946, 8.495], [2.331, 7.023, 10.166], [3.38, 8.448, 15.236], [5.306, 8.948, 6.013], [1.134, 6.119, 10.751], [6.396, 5.151, 15.479], [5.923, 6.235, 5.371], [10.247, 4.506, 8.681], [1.723, 9.815, 7.074], [6.281, 4.722, 5.942], [6.855, 5.044, 7.432], [4.933, 3.802, 6.014], [8.547, 2.899, 7.35], [9.44, 5.187, 6.277], [0.447, 2.175, 7.944], [0.943, 2.064, 6.374], [4.836, 10.209, 6.971], [2.79, 2.559, 14.077], [6.835, 4.314, 12.65], [9.429, 2.778, 17.933], [6.661, 6.104, 17.364], [0.227, 6.272, 23.565], [0.222, 8.714, 23.627], [8.976, 2.326, 23.204], [1.972, 6.322, 21.606], [3.722, 6.271, 23.564], [1.974, 1.074, 21.622], [1.973, 7.568, 23.196], [5.415, 8.568, 19.731], [8.884, -0.007, 14.608], [8.973, 9.046, 21.814], [2.652, 9.727, 17.161], [5.476, 2.326, 23.204], [3.955, 2.241, 19.808], [2.206, 5.456, 18.437], [1.812, 0.921, 18.894], [2.642, 1.536, 17.173], [5.47, 6.326, 21.606], [8.028, 7.626, 18.132], [0.226, 4.909, 22.088], [1.974, 3.792, 21.807], [7.224, 8.714, 23.629], [0.224, 3.471, 23.623], [7.098, 9.663, 19.912], [8.973, 7.57, 23.197], [8.28, 7.348, 15.182], [7.079, 1.729, 15.988], [4.669, 1.703, 16.953], [7.302, 4.633, 19.85], [2.615, 7.468, 18.603], [9.231, 4.406, 18.96], [3.724, 10.161, 22.105], [5.599, 4.282, 17.666], [8.976, 6.322, 21.61], [6.351, 0.661, 17.678], [7.225, 10.162, 22.107], [5.475, 3.797, 21.809], [7.225, 1.029, 23.582], [1.974, 2.324, 23.205], [0.224, 10.161, 22.105], [8.978, 3.792, 21.805], [7.227, 4.908, 22.086], [0.227, 1.027, 23.581], [3.722, 8.712, 23.625], [8.926, 9.212, 18.963], [3.725, 1.026, 23.58], [2.668, 1.259, 15.056], [0.706, 0.842, 16.387], [6.58, 1.96, 19.034], [5.268, 9.447, 17.878], [5.475, 9.05, 21.817], [7.227, 3.471, 23.619], [5.474, 1.078, 21.622], [5.473, 7.568, 23.196], [3.497, 4.726, 19.872], [3.98, 7.913, 17.067], [0.081, 9.843, 20.033], [3.724, 4.908, 22.088], [1.973, 9.047, 21.814], [8.375, 0.068, 17.593], [8.975, 1.073, 21.624], [0.474, 4.067, 19.996], [7.222, 6.274, 23.56], [0.263, 2.375, 12.378], [1.762, 9.332, 19.062], [0.096, 8.503, 17.957], [3.697, 9.524, 20.015], [3.723, 3.469, 23.621], [7.592, 1.308, 13.867], [2.084, 2.643, 19.957], [5.482, 3.505, 19.533], [8.508, 5.289, 17.269], [10.24, 7.63, 12.545], [5.688, 7.406, 16.03], [5.665, 3.315, 15.78], [2.209, 9.189, 13.318], [0.233, 5.825, 18.324], [2.188, 3.346, 17.881], [0.489, 5.877, 15.555], [9.867, 6.916, 16.752], [5.976, 0.139, 13.498], [6.545, 6.79, 14.211], [10.215, 4.99, 12.645], [2.088, 5.488, 15.026], [2.832, 6.451, 13.734], [7.375, 3.598, 11.315], [5.228, 6.935, 18.588], [-0.066, 3.568, 13.579], [3.021, 5.871, 16.574], [4.807, 8.19, 13.062], [9.225, 8.587, 13.915], [9.385, 1.57, 16.407], [1.73, 9.799, 15.233], [6.559, 3.118, 13.733]]}, "run_times": ["melt and quench of 2 cells with the learned potential PET-MAD, 64 runs (167 atoms): 2,811 to 7,148 s each on 4 vCPUs (AMD EPYC, Intel Xeon).", "r²SCAN relaxation, 128 runs (167 atoms): 130 to 963 s each on 16 vCPUs (AMD EPYC, Intel Xeon).", "HSE06 single point, 4 runs (167 atoms): 444 to 1,041 s each on 16 vCPUs (AMD EPYC, Intel Xeon)."]}